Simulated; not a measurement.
{"formula": "La3Rh7Cu2", "space_group": "R-3m", "property": "optical response and colour of a metal", "method": {"name": "r²SCAN", "program": "dft", "known_error": "In our tests on 21 metals, its reflectance near 633 nm missed the measured one by 4 percentage points in the median, but by 19 to 28 in copper, TiN and AuAl₂, and in an earlier test by 38 in VN."}, "notes": ["The spectrum is that of independent particles, without local fields or spin–orbit coupling. The free electrons' damping isn't calculated, but taken as 0.1 eV. The transitions between bands are smeared by 0.1 eV, and their lifetimes, which would smooth peaks and dips, are left out.", "A reflectance is a flat surface's at normal incidence, and the colour is that of its mirror reflection in daylight. They and ε are means over polarisations. The film is free-standing and has that mean ε, and the sunlight is AM1.5G. The sphere is far smaller than the wavelength, and a value for a range is a mean over photon energy.", "r²SCAN misplaces the f levels of La, so the transitions from or to them are unreliable.", "The lowest plasmon is taken as the first energy at which ε₁ rises through zero with an ε₂ under 2, or under 5 if that zero is sharp. The strongest peak of energy loss can lie far higher. Over 8 eV ε₁ often grazes zero, so the plasmon can be many eV wide, and another zero could have counted. Its energy hasn't been tested against measurement."], "structure": {"cell": {"a": 5.356, "c": 25.53}, "sites": [["La", "3a", 0, 0, 0], ["La", "6c", 0, 0, 0.1392], ["Rh", "3b", 0, 0, 0.5], ["Rh", "18h", 0.1652, 0.8348, 0.2526], ["Cu", "6c", 0, 0, 0.3339]], "relaxed_in": "r²SCAN", "starting_structure": "a calculated one from the Alexandria database"}, "values": {"unscreened_plasma_energy_of_free_electrons_eV": 2.89, "least_unscreened_plasma_energy_over_polarisations_eV": 1.94, "polarisation_of_plasmon_and_onset": "across c", "lowest_plasmon_eV": 10.36, "interband_onset_eV": null, "reflectance_percent": {"450 nm": 56, "550 nm": 59, "633 nm": 63, "650 nm": 63}, "permittivity_at_633_nm": {"ε1": -7.3, "ε2": 27}, "interband_ε2": {"0.5 eV": 75, "0.75 eV": 70, "1 eV": 58, "1.25 eV": 49, "1.5 eV": 37, "2 eV": 25, "3 eV": 17, "5 eV": 8.3}, "plasmonic_quality_−ε1/ε2_at_633_nm": 0.27, "colour_CIELAB": {"L*": 82, "a*": 1, "b*": 3, "C*": 3}, "sunlight_absorbed_by_an_opaque_piece_percent": 36, "daylight_through_a_10_nm_film_percent": 19, "width_of_hyperbolic_range_eV": 0.0, "absorption_of_a_small_sphere_in_water_um2_per_um3": {"400 to 700 nm": 13, "700 to 1350 nm": 3.5}, "mean_interband_ε2_from_800_to_2500_nm": 57}, "ground_state": {"method": "r²SCAN", "program": "dft", "energy_above_hull_meV_per_atom": 0, "magnetic_order": "none"}, "notes_on_the_results": {"notes": ["The free electrons' plasma energy is 2.89 eV (3.3 across c and 1.9 along c). The plasmon is given for light polarised across c, where the crystal conducts best. That polarisation's ε₁ first rises through zero at 0.69 eV, but with an ε₂ of 66 that is too damped to count as a plasmon. The lowest zero that is sharp, or has little loss, is the plasmon at 10.36 eV.", "For light polarised across c, the ε₂ of the transitions between bands is already over 1 at 0.3 eV, the lowest energy that is looked at, so no onset is given. A clear window, in which it stays under 1 just above the plasmon, is looked for only where the plasmon lies under 5 eV.", "At 633 nm, depending on the polarisation, it reflects 60% across c and 69% along c, a contrast of 10 points by the unrounded values.", "The absorption of a small sphere of it in water has no strong, clear peak between 0.5 and 5 eV, but rises to 64 μm² per μm³ by 5 eV. The sphere's plasmon needs ε₁ near −3.5 and a small ε₂.", "From 0.3 eV, the lowest energy that is looked at, to 0.69 eV, ε₁ is negative for one polarisation and positive for another, and that is the widest of several such stretches. But to count as hyperbolic it has to be larger in size than ε₂ in both, and no such range is 0.05 eV wide. Within that stretch it comes nearest at 0.36 eV, where ε is −41 + 136i across c and 39 + 82i along c."]}, "run_times": {"this_property": ["r²SCAN single point with independent-particle optics (12 atoms, 256 k-points, 230 bands, k·p interpolation between the k-points): 3.5 min on 4 vCPUs (AMD EPYC)."]}}